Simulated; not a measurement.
{"material": "amorphous SiO₂/largely crystalline HfO₂ with an oxide layer of 75% W and 25% Ge", "family": "dipole layers between amorphous silica and largely crystalline hafnia", "design": {"dopant": "W", "codopant": "Ge", "share": 25}, "added_cations_1e14_per_cm2": {"Ge": 1.81, "W": 5.44}, "method": "Learned potentials made this structure. NEP89 quenched the two films, and PET-MAD relaxed them, and then, with every mass set to 25 u, melted the middle of the stack at 5000 K, held it at 3200 K for 4.5 ps, cooled it to 1400 K in 9 ps and then to 100 K, and relaxed it. r²SCAN at 500 eV (PAW, Γ point, dipole correction) then relaxed it for up to 12 steps, towards 0.12 eV/Å. Atoms tagged 0 stayed where the potentials put them, and those tagged 2 moved as one body. The undoped stacks' and crystalline oxides' values were calculated beforehand in the DFT code, with the same PAW files. A threshold shift is the vacuum step of a blank, which is the same stack with a layer of HfO₂, less this stack's.", "check_against_measurements": "This method missed its check: for six elements, differences between mean shifts were 0.32 V off, where 0.25 was allowed and predicting no change gives 0.44. That supports a large change's direction, and not its size. The other quantities are unchecked. No measured shift was compared for Ge. No measured shift was compared for W.", "limits": "There is no silicon channel, gate metal or fixed charge, and the layer was put at the interface by hand. The potentials have no explicit long-range electrostatics. PET-MAD's energies favour large dipoles more than r²SCAN's do, so it probably exaggerates differences between layers. The slab's free faces can set its gap. The melt's height is fixed by an assumed volume for each oxide, which the added thickness mostly repeats.", "note": "This is one small glass. Its step scatters from glass to glass by 0.6 to 1.2 V, depending on the layer, so only the mean of many is a prediction. A state's shares are as the DFT code divides it among the atoms, and another division would give other shares.", "zero_of_the_shifts": "The blank only adds HfO₂ to HfO₂, which should shift nothing, yet its vacuum step lies 0.26 ± 0.05 V from that of the stack with no layer, for an unknown cause. So the zero of these shifts is unsure by about that much, and those from the blank were mostly more negative than the measured ones.", "threshold_shift_of_all_cells_V": {"mean": -0.291, "standard_error": 0.09, "cells": 120, "mean_from_the_stack_with_no_layer": -0.028}, "r2SCAN": {"vacuum_step_hafnia_less_silica_eV": 2.137, "slab_gap_eV": 0.993, "highest_filled_state_shares": {"Si": 0.0, "O": 0.96, "Hf": 0.04, "W": 0.0, "Ge": 0.0}, "lowest_empty_state_shares": {"Si": 0.01, "O": 0.39, "Hf": 0.05, "W": 0.55, "Ge": 0.0}, "threshold_shift_V": -2.989, "largest_force_left_eV_per_angstrom": 0.083, "dopants": {"Ge": {"effective_coordination_number": 3.88, "oxygen_bond_angstrom": 1.752, "share_of_its_oxygens_on_Si": 0.25, "share_of_its_oxygens_on_Hf": 0.38}, "W": {"effective_coordination_number": 4.36, "oxygen_bond_angstrom": 1.822, "share_of_its_oxygens_on_Si": 0.07, "share_of_its_oxygens_on_Hf": 0.67}}, "Si_O_Si_bridges": 45, "oxygens_on_one_Si": 5, "O_O_bonds": 0}, "structure_from_the_learned_potentials": {"cell_angstrom": [10.5, 10.5, 30.0], "elements": "Si O Si O O O O O O Si O O O O Si Si O Si O Si O O O O Si O Si Si O O Si O O Si Si Si O O O Si O Si O O O Si Si Si Si O O O O O O O O O O O Si Si O O Si O O Si O O O O O O O Hf Hf O O Hf O O O Hf O O Hf O Hf O O Hf O Hf O O Hf Hf O O Hf O O Hf O O O O Hf Hf Hf O O O O O Hf O Hf O O O O O O O O Hf Hf O O O Hf Hf Hf O O O O O O Hf Hf O O O O O O O O O O O O O O O O O O O W W W O Ge W Ge O W O W O", "tags": "000101000011010100011110011110011111011001010010000110010001110111100011112121111121212121212111112212112121222211122122222112111221221212221222111111111111111111111111111111", "positions_angstrom": [[9.522, 5.212, 6.241], [1.116, 10.161, 7.452], [8.882, 2.516, 6.235], [1.903, 9.785, 11.2], [2.77, 6.05, 5.409], [8.18, 3.636, 12.724], [8.828, 3.955, 5.458], [6.67, 3.954, 8.807], [2.35, 8.626, 5.527], [1.227, 9.735, 5.862], [9.868, 6.096, 12.017], [9.674, 7.448, 19.831], [7.623, 1.512, 5.968], [3.918, 8.279, 9.795], [9.323, 7.994, 6.181], [3.488, 4.425, 8.956], [2.025, 3.406, 5.146], [4.542, 7.228, 8.692], [2.175, 1.933, 7.197], [3.28, 9.712, 10.254], [8.503, 4.33, 10.274], [1.085, 1.845, 9.572], [2.426, 2.376, 11.966], [5.944, 7.46, 7.873], [6.15, 8.318, 6.493], [4.542, 10.3, 11.086], [9.367, 7.398, 12.86], [9.927, 7.381, 9.204], [2.976, 0.194, 9.024], [8.635, 5.38, 7.609], [1.447, 2.0, 5.74], [7.768, 7.224, 12.937], [6.434, 2.63, 10.829], [6.339, 6.781, 12.307], [9.971, 5.003, 10.872], [1.579, 2.938, 10.71], [1.71, 0.561, 5.019], [4.293, 3.056, 9.27], [7.111, 10.182, 10.434], [3.375, 7.465, 5.977], [9.518, 6.581, 5.399], [7.241, 3.889, 11.505], [7.717, 8.217, 6.073], [4.413, 5.727, 9.288], [3.365, 7.484, 7.603], [2.111, 4.739, 6.123], [0.363, 9.313, 10.96], [8.258, 4.146, 8.584], [6.875, 0.624, 7.134], [3.033, 4.495, 7.418], [9.944, 7.774, 7.687], [7.87, 1.288, 13.75], [0.246, 3.693, 11.282], [5.924, 9.937, 6.586], [8.842, 2.826, 7.832], [9.81, 10.297, 10.137], [4.935, 7.755, 5.522], [0.576, 4.932, 6.621], [10.242, 9.147, 5.493], [0.648, 8.056, 9.985], [8.373, 9.784, 9.497], [5.829, 2.662, 9.272], [5.98, 1.523, 8.126], [8.522, 8.126, 9.656], [5.946, 9.572, 11.391], [10.245, 5.808, 9.502], [6.413, 5.29, 11.64], [1.67, 0.915, 8.35], [10.326, 1.927, 5.863], [8.086, 10.448, 7.979], [2.254, 4.237, 9.976], [2.041, 3.926, 17.352], [2.994, 0.316, 13.802], [2.158, 2.449, 15.17], [1.427, 4.65, 24.976], [10.228, 1.715, 20.617], [8.432, 6.095, 23.446], [10.258, 2.019, 18.494], [4.343, 4.47, 14.316], [8.065, 7.713, 16.386], [7.87, 9.084, 14.833], [1.523, 1.174, 21.27], [6.675, 2.259, 22.97], [6.494, 5.269, 20.564], [1.42, 2.206, 24.914], [7.313, 0.804, 16.25], [3.176, 3.502, 24.553], [9.514, 8.822, 17.316], [6.677, 3.509, 24.557], [8.75, 5.965, 16.744], [4.93, 9.9, 24.973], [3.135, 0.482, 20.231], [10.174, 7.502, 22.955], [5.02, 7.26, 17.849], [5.559, 4.019, 16.835], [3.115, 8.244, 14.647], [3.283, 7.344, 20.778], [10.225, 5.554, 20.79], [6.68, 10.229, 23.16], [8.433, 9.907, 24.971], [5.898, 10.463, 17.568], [3.18, 4.973, 23.161], [1.863, 10.388, 16.199], [6.484, 1.514, 20.538], [10.176, 10.228, 23.149], [4.873, 6.083, 21.326], [3.175, 2.252, 22.965], [3.33, 6.051, 18.856], [4.93, 0.843, 23.451], [10.18, 8.756, 24.539], [1.428, 0.84, 23.438], [10.169, 2.256, 22.959], [6.393, 5.895, 18.639], [1.557, 6.231, 21.267], [6.133, 3.394, 20.383], [8.428, 2.214, 24.922], [4.93, 6.091, 23.449], [7.979, 3.511, 15.823], [3.181, 8.754, 24.543], [6.69, 7.507, 22.964], [3.184, 7.5, 22.96], [3.182, 10.225, 23.152], [4.924, 4.652, 24.981], [7.416, 0.966, 18.711], [10.195, 3.657, 20.603], [1.429, 7.459, 24.908], [4.766, 8.074, 19.546], [9.352, 2.756, 14.244], [8.551, 2.126, 17.466], [8.44, 7.463, 24.921], [6.679, 4.98, 23.167], [8.39, 1.112, 21.237], [8.428, 0.847, 23.444], [1.429, 6.086, 23.442], [1.358, 1.92, 17.018], [4.923, 2.209, 24.926], [8.286, 5.758, 21.287], [4.935, 7.46, 24.919], [8.429, 4.657, 24.978], [10.179, 4.974, 23.157], [4.84, 0.783, 21.384], [6.685, 8.757, 24.549], [10.175, 3.503, 24.549], [1.431, 9.9, 24.964], [4.242, 9.138, 16.943], [10.013, 8.756, 12.25], [5.165, 0.183, 15.345], [0.505, 5.424, 18.849], [2.365, 1.19, 18.516], [1.552, 7.871, 18.372], [3.696, 6.257, 16.335], [6.364, 6.496, 16.154], [4.94, 0.778, 19.01], [2.134, 5.959, 13.851], [10.485, 10.169, 19.657], [5.998, 7.943, 11.234], [6.723, 8.622, 17.629], [0.209, 1.608, 13.316], [5.16, 6.863, 13.433], [9.986, 1.852, 15.995], [9.943, 7.222, 14.369], [10.422, 4.391, 14.412], [7.106, 4.766, 16.967], [10.496, 8.625, 18.822], [6.916, 0.058, 14.54], [2.602, 9.16, 20.558], [0.568, 5.906, 14.744], [3.847, 6.073, 14.535], [1.929, 1.756, 13.594], [7.933, 3.843, 18.357], [1.879, 5.63, 17.811], [6.173, 9.893, 12.958], [3.316, 9.817, 15.366], [1.052, 6.384, 16.323]]}, "structure_after_r2SCAN": {"cell_angstrom": [10.5, 10.5, 30.0], "elements": "Si O Si O O O O O O Si O O O O Si Si O Si O Si O O O O Si O Si Si O O Si O O Si Si Si O O O Si O Si O O O Si Si Si Si O O O O O O O O O O O Si Si O O Si O O Si O O O O O O O Hf Hf O O Hf O O O Hf O O Hf O Hf O O Hf O Hf O O Hf Hf O O Hf O O Hf O O O O Hf Hf Hf O O O O O Hf O Hf O O O O O O O O Hf Hf O O O Hf Hf Hf O O O O O O Hf Hf O O O O O O O O O O O O O O O O O O O W W W O Ge W Ge O W O W O", "tags": "000101000011010100011110011110011111011001010010000110010001110111100011112121111121212121212111112212112121222211122122222112111221221212221222111111111111111111111111111111", "positions_angstrom": [[9.522, 5.212, 6.241], [1.116, 10.161, 7.452], [8.882, 2.516, 6.235], [1.949, 9.778, 11.19], [2.77, 6.05, 5.409], [8.266, 3.551, 12.705], [8.828, 3.955, 5.458], [6.67, 3.954, 8.807], [2.35, 8.626, 5.527], [1.227, 9.735, 5.862], [9.983, 6.071, 11.954], [10.035, 7.282, 19.756], [7.623, 1.512, 5.968], [3.902, 8.258, 9.789], [9.323, 7.994, 6.181], [3.501, 4.415, 8.957], [2.025, 3.406, 5.146], [4.542, 7.228, 8.692], [2.175, 1.933, 7.197], [3.313, 9.713, 10.245], [8.561, 4.29, 10.246], [1.098, 1.833, 9.563], [2.568, 2.33, 11.898], [5.944, 7.46, 7.873], [6.15, 8.318, 6.493], [4.615, 10.275, 11.02], [9.466, 7.338, 12.836], [9.964, 7.368, 9.208], [2.986, 0.182, 9.003], [8.635, 5.38, 7.609], [1.447, 2.0, 5.74], [7.871, 7.16, 12.817], [6.477, 2.597, 10.813], [6.427, 6.743, 12.226], [10.038, 4.957, 10.835], [1.639, 2.898, 10.721], [1.71, 0.561, 5.019], [4.313, 3.051, 9.255], [7.149, 10.172, 10.41], [3.375, 7.465, 5.977], [9.518, 6.581, 5.399], [7.304, 3.831, 11.523], [7.717, 8.217, 6.073], [4.42, 5.722, 9.266], [3.365, 7.484, 7.603], [2.111, 4.739, 6.123], [0.412, 9.302, 10.968], [8.258, 4.146, 8.584], [6.875, 0.624, 7.134], [3.033, 4.495, 7.418], [9.944, 7.774, 7.687], [8.184, 1.062, 13.556], [0.289, 3.638, 11.258], [5.924, 9.937, 6.586], [8.842, 2.826, 7.832], [9.85, 10.276, 10.127], [4.935, 7.755, 5.522], [0.576, 4.932, 6.621], [10.242, 9.147, 5.493], [0.69, 8.058, 9.962], [8.411, 9.773, 9.496], [5.848, 2.655, 9.286], [5.98, 1.523, 8.126], [8.559, 8.116, 9.649], [6.002, 9.526, 11.369], [10.288, 5.789, 9.464], [6.493, 5.244, 11.577], [1.67, 0.915, 8.35], [10.326, 1.927, 5.863], [8.086, 10.448, 7.979], [2.266, 4.219, 9.961], [2.359, 3.779, 17.262], [3.281, 0.215, 13.733], [2.392, 2.365, 15.072], [1.766, 4.34, 24.849], [10.58, 1.5, 20.562], [8.772, 5.784, 23.319], [10.576, 1.866, 18.386], [4.493, 4.395, 14.104], [8.37, 7.502, 16.226], [8.113, 8.928, 14.677], [1.852, 0.878, 21.158], [7.015, 1.949, 22.843], [6.83, 5.022, 20.456], [1.76, 1.896, 24.786], [7.639, 0.67, 16.097], [3.515, 3.192, 24.426], [9.781, 8.587, 17.194], [7.016, 3.199, 24.43], [9.036, 5.753, 16.591], [5.27, 9.59, 24.846], [3.477, 0.24, 20.137], [10.513, 7.192, 22.828], [5.319, 7.078, 17.781], [5.847, 3.774, 16.649], [3.279, 8.126, 14.578], [3.617, 7.099, 20.719], [10.571, 5.333, 20.704], [7.02, 9.919, 23.032], [8.772, 9.596, 24.844], [6.237, 10.283, 17.469], [3.52, 4.663, 23.034], [2.152, 10.291, 16.131], [6.838, 1.267, 20.476], [10.516, 9.918, 23.022], [5.194, 5.804, 21.181], [3.514, 1.942, 22.838], [3.622, 5.895, 18.74], [5.27, 0.533, 23.324], [10.519, 8.445, 24.412], [1.767, 0.53, 23.311], [10.508, 1.946, 22.832], [6.66, 5.661, 18.505], [1.919, 5.977, 21.135], [6.504, 3.142, 20.28], [8.768, 1.904, 24.795], [5.27, 5.781, 23.322], [8.255, 3.326, 15.683], [3.521, 8.444, 24.416], [7.03, 7.197, 22.837], [3.523, 7.19, 22.833], [3.521, 9.915, 23.025], [5.264, 4.342, 24.854], [7.74, 0.773, 18.568], [10.582, 3.437, 20.506], [1.769, 7.148, 24.781], [5.138, 7.865, 19.467], [9.581, 2.578, 14.173], [8.875, 1.975, 17.386], [8.779, 7.153, 24.794], [7.018, 4.669, 23.04], [8.741, 0.852, 21.102], [8.767, 0.537, 23.317], [1.768, 5.776, 23.315], [1.67, 1.793, 16.989], [5.262, 1.899, 24.799], [8.625, 5.499, 21.14], [5.274, 7.149, 24.792], [8.769, 4.347, 24.85], [10.518, 4.663, 23.03], [5.19, 0.492, 21.252], [7.024, 8.446, 24.422], [10.515, 3.193, 24.422], [1.77, 9.59, 24.836], [4.5, 8.949, 16.835], [10.099, 8.714, 12.254], [5.445, 0.056, 15.312], [0.801, 5.253, 18.742], [2.717, 1.068, 18.433], [1.843, 7.667, 18.136], [3.938, 6.099, 16.208], [6.655, 6.28, 16.022], [5.251, 0.543, 18.882], [2.26, 5.884, 13.702], [10.83, 10.004, 19.449], [6.063, 7.898, 11.138], [7.013, 8.418, 17.462], [0.453, 1.421, 13.206], [5.28, 6.84, 13.36], [10.283, 1.73, 15.878], [10.043, 7.068, 14.33], [10.607, 4.252, 14.165], [7.355, 4.587, 16.83], [10.813, 8.426, 18.684], [7.191, -0.071, 14.446], [2.918, 8.9, 20.359], [0.72, 5.741, 14.634], [3.972, 5.977, 14.413], [2.163, 1.607, 13.544], [8.224, 3.673, 18.222], [2.167, 5.489, 17.703], [6.26, 9.802, 12.922], [3.593, 9.678, 15.318], [1.27, 6.146, 16.19]]}, "run_times": ["melt and quench of 2 cells with the learned potential PET-MAD, 64 runs (174 atoms): 2,269 to 6,109 s each on 4 vCPUs (AMD EPYC, Intel Xeon).", "r²SCAN relaxation, 127 runs (174 atoms): 127 to 1,361 s each on 16 vCPUs (AMD EPYC, Intel Xeon).", "HSE06 single point, 4 runs (174 atoms): 421 to 807 s each on 16 vCPUs (AMD EPYC, Intel Xeon)."]}